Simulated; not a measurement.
{"formula": "La6MnSb15", "space_group": "Imm2", "property": "orbital make-up of the electronic states", "method": {"name": "r²SCAN+rVV10, with Löwdin's projections of the states", "program": "our DFT code", "known_error": "In our tests on 61 crystals, our DFT code and VASP agreed within 0.05 eV on a centre and 1 point on a share nine times in ten, but another choice of orbitals often changes a share by 10 to 60% of itself, and typically moves a centre by 0.1 eV, or by 0.3 for an early metal's d and 0.7 for a metal's p."}, "notes": ["Our DFT code projects the states on free atoms' orbitals, made orthogonal by Löwdin's method, and our own script averages over energy, so counts and shares are approximate.", "A shell's centre is the mean energy of the middle 80% of its filled states, over all its element's atoms, and its marks are the means around their 10% and 90% points. Its count includes its share of the bonds, so a formally empty shell has one too.", "Energies are from the Fermi level, and states are counted down to −12 eV, or −17 for La 5d, Sb 5s and Sb 5p. A shell may have gaps between its marks, so its centre is a mean and needn't be a level. Weight in a distant band can pull a mark far out, and the centre too.", "Densities of states are of both spins, and are converged to about 5%, except beside narrow peaks and in dips. Those at the Fermi level are averaged over about 0.1 eV, so beside a steep edge they take in its tail.", "The rest of the states lies in shells that aren't named, such as most elements' outer s, or in no orbital, as between the atoms. Most metals' empty p shells aren't projected on, so their neighbours' counts and shares take in part of that weight.", "The d shell of La is wide enough to take in part of the neighbours' states, so its weight in the filled states and at the Fermi level can be too high.", "The f shell of La is empty in the free atom, so its count is mixed in from other states, and its weight in the filled states and at the Fermi level depends much on the projection.", "These states are calculated without spin–orbit coupling, which would split Sb 5p.", "The remaining notes are on the crystal's structure and ground state.", "r²SCAN+rVV10 can give a metal moments that are too large, or that the real one lacks, and can choose the wrong order."], "caution": "The crystal's structure or ground state is in some doubt; see the notes after the results.", "structure": {"cell": {"a": 4.29, "b": 19.888, "c": 15.493}, "sites": [["La", "4d", 0, 0.1337, 0], ["La", "4d", 0, 0.1342, 0.2763], ["La", "4d", 0, 0.3223, 0.1353], ["Mn", "2a", 0, 0, 0.8574], ["Sb", "2a", 0, 0, 0.1439], ["Sb", "2b", 0, 0.5, 0.0464], ["Sb", "2b", 0, 0.5, 0.2359], ["Sb", "2b", 0, 0.5, 0.4723], ["Sb", "2b", 0, 0.5, 0.7776], ["Sb", "4d", 0, 0.1032, 0.4908], ["Sb", "4d", 0, 0.1188, 0.7791], ["Sb", "4d", 0, 0.2946, 0.3547], ["Sb", "4d", 0, 0.3017, 0.6374], ["Sb", "4d", 0, 0.3009, 0.9248]], "relaxed_in": "r²SCAN+rVV10", "starting_structure": "a calculated one from the Alexandria database"}, "values": {"filled_shells": {"La 5d": {"electrons_per_atom": 2.1, "centre_eV": -2.39, "lower_mark_eV": null, "upper_mark_eV": -0.9}, "La 4f": {"electrons_per_atom": 0.2, "centre_eV": -1.39, "lower_mark_eV": -4.8, "upper_mark_eV": -0.4}, "Mn 3d": {"electrons_per_atom": 5.6, "centre_eV": -3.37, "lower_mark_eV": -4.4, "upper_mark_eV": -1.4}, "Sb 5s": {"electrons_per_atom": 1.6, "centre_eV": -9.09, "lower_mark_eV": -11.1, "upper_mark_eV": -5.1}, "Sb 5p": {"electrons_per_atom": 3.4, "centre_eV": -2.51, "lower_mark_eV": -5.9, "upper_mark_eV": -0.8}}, "states_at_the_fermi_level_per_eV_per_atom": 0.29, "mean_states_per_eV_per_atom_in_ranges_from_the_fermi_level": {"−1.5 to 0 eV": 0.67, "−0.3 to 0 eV": 0.27, "0 to 0.3 eV": 0.26, "0 to 1.5 eV": 0.41}, "shares_at_the_fermi_level_percent": {"Sb 5p": 63, "La 5d": 14, "Sb 5s": 9, "Mn 3d": 5, "La 4f": 5, "the rest": 4}, "states_at_the_fermi_level_per_eV_per_atom_of_its_element": {"La 5d": 0.15, "La 4f": 0.052, "Mn 3d": 0.34, "Sb 5s": 0.037, "Sb 5p": 0.27}}, "ground_state": {"method": "r²SCAN+rVV10", "program": "our DFT code", "energy_above_hull_meV_per_atom": 2, "magnetic_order": "ferromagnetic", "kind_of_order_is_decided_in_this_method": false}, "notes_on_the_results": {"notes": ["Part of La 5d lies far down, among the s bands, which pull its lower mark down to −8.1 eV, so that isn't given as a value.", "Within 1.5 eV of the Fermi level the density of states, per eV and atom and averaged over about 0.1 eV, is highest (1.16) at −1.20 eV. It stays above half of that from −2.68 to −0.78 eV, which reaches beyond those 1.5 eV. Within 1.5 eV of the Fermi level it is lowest (0.18) at +0.35 eV.", "The remaining notes are on the crystal's structure and ground state.", "The magnetic order is undecided, since the lowest states are too close to rank with confidence."]}, "run_times": {"this_property": ["Our DFT code, r²SCAN+rVV10 single point with density of states (22 atoms, 9×9×9 k-mesh, 16×16×16 k-mesh for the density of states, spin-polarised): 82 min on 16 vCPUs (Intel Xeon).", "Our DFT code, r²SCAN+rVV10 single point with density of states (22 atoms, 13×13×13 k-mesh, 16×16×16 k-mesh for the density of states, spin-polarised): 43 min on 32 vCPUs (Intel Xeon).", "Together these used 45 vCPU-hours."]}}